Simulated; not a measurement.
{"material": "amorphous P₀.₇Y₀.₃O₂.₂ on GaN", "family": "amorphous insulators on GaN and silicon carbide", "design": {"channel": "GaN", "host": "P", "guest": "Y", "share": 0.3, "nitrogen": 0}, "what": "one periodic stack of amorphous P₀.₇Y₀.₃O₂.₂ and GaN(0001), with two interfaces", "formula": "Ga120Y11H18N120O88P25", "method": "Quenched from the melt with the learned potential PET-MAD, and partly relaxed in r²SCAN with the channel's inner planes held. The barriers use this stack's line-up, HSE06 edges for the channel, and dielectric-dependent PBE0 edges for the vibrating glass. The channel is two mirrored halves, whose backs are capped with hydrogen and face each other across a gap.", "check_against_measurements": {"summary": "Barriers for holes were compared with 18 photoemission values from three groups, mostly of simple oxides on GaN. A change of insulator within one group's values was 0.63 eV off, against 1.03 eV for predicting no change, but among the metal oxides alone it was hardly better than predicting no change. Barriers for electrons failed the same check (1.6 eV off, no better than no change), and oxynitrides, the interface's own dipole and the other properties are unchecked.", "properties": {"barrier for holes": {"bar": "missed, with an error in a change of 0.63 eV, where 0.5 was allowed and predicting no change gives 1.03", "least_change_taken_as_resolved": "0.65 eV"}}, "failed": {"barrier for electrons": "an error in a change of 1.63 eV, against a bar of 0.50 and 1.60 for predicting no change"}}, "known_limit": "Against 12 measured cases on GaN and SiC, ten of this method's conduction edges were within about 0.8 eV, as often high as low. MgO's was about 3 eV too low, and that of an oxide of Al and Ti 1.5 eV too high. So a change in the barrier for electrons between insulators was no better than predicting none.", "caveats": ["By our own rule, a cell is partly crystallised if its cations' strongest Bragg peak is over half a perfect crystal's. Glassy ones have 0.15 to 0.4 of it, and some lie between.", "The hybrid's gaps of these glasses can miss those of real films by about 2 eV either way. Silica's is 9.9 eV against a measured 8.9 (Afanas'ev and Stesmans, 2000), and MgO's barriers on GaN are 2.3 eV for holes and 0.1 for electrons, against a measured 1.2 and 2.8 (Supardan and colleagues, 2019)."], "quench_ps": 14.1, "partly_crystallised": false, "strongest_bragg_peak_of_the_cations": 0.201, "barriers_ev": {"electrons": 3.334, "holes": 2.621}, "r2scan_gap_at_one_k_point_ev": 2.103, "largest_force_left_ev_angstrom": 0.133, "structure_from_learned_potential": {"lattice_angstrom": [[9.567, 5.524, 0.0], [-9.567, 5.524, 0.0], [0.0, 0.0, 47.217]], "sites_fractional": [["Ga", 0.0044, 0.504, 0.5927], ["Ga", 0.1655, 0.8386, 0.5947], ["Ga", 0.0023, 0.0031, 0.5941], ["Ga", 0.1742, 0.3387, 0.5947], ["Ga", 0.3361, 0.6674, 0.5936], ["Ga", 0.353, 0.1738, 0.6013], ["Ga", 0.4995, 0.5024, 0.5921], ["Ga", 0.6667, 0.8363, 0.5926], ["Ga", 0.5017, 0.0011, 0.5958], ["Ga", 0.6518, 0.3264, 0.5951], ["Ga", 0.8324, 0.6684, 0.5929], ["Ga", 0.8406, 0.1773, 0.5952], ["N", 0.17, 0.6735, 0.5814], ["N", 0.3366, 0.0033, 0.5826], ["N", 0.1736, 0.1688, 0.5835], ["N", 0.3339, 0.503, 0.5788], ["N", 0.501, 0.8362, 0.5806], ["N", 0.4965, 0.3386, 0.5786], ["N", 0.6667, 0.6694, 0.5796], ["N", 0.8357, 0.0078, 0.5812], ["N", 0.6692, 0.1671, 0.5819], ["N", 0.8291, 0.4968, 0.5826], ["N", 0.9995, 0.8351, 0.5799], ["N", 0.0066, 0.3374, 0.5803], ["Ga", 0.1678, 0.6683, 0.5395], ["Ga", 0.3342, 0.002, 0.5406], ["Ga", 0.1694, 0.1676, 0.5411], ["Ga", 0.3332, 0.4998, 0.5386], ["Ga", 0.5, 0.8339, 0.5393], ["Ga", 0.4984, 0.333, 0.5388], ["Ga", 0.666, 0.6664, 0.5387], ["Ga", 0.8342, 0.0018, 0.5395], ["Ga", 0.667, 0.1664, 0.54], ["Ga", 0.8316, 0.4988, 0.5399], ["Ga", 0.0003, 0.8339, 0.539], ["Ga", 0.0013, 0.3331, 0.5392], ["N", 0.0, 0.5, 0.5257], ["N", 0.1667, 0.8333, 0.5257], ["N", 0.0, 0.0, 0.5257], ["N", 0.1667, 0.3333, 0.5257], ["N", 0.3333, 0.6667, 0.5257], ["N", 0.3333, 0.1667, 0.5257], ["N", 0.5, 0.5, 0.5257], ["N", 0.6667, 0.8333, 0.5257], ["N", 0.5, 0.0, 0.5257], ["N", 0.6667, 0.3333, 0.5257], ["N", 0.8333, 0.6667, 0.5257], ["N", 0.8333, 0.1667, 0.5257], ["Ga", 0.0, 0.5, 0.4842], ["Ga", 0.1667, 0.8333, 0.4842], ["Ga", 0.0, 0.0, 0.4842], ["Ga", 0.1667, 0.3333, 0.4842], ["Ga", 0.3333, 0.6667, 0.4842], ["Ga", 0.3333, 0.1667, 0.4842], ["Ga", 0.5, 0.5, 0.4842], ["Ga", 0.6667, 0.8333, 0.4842], ["Ga", 0.5, 0.0, 0.4842], ["Ga", 0.6667, 0.3333, 0.4842], ["Ga", 0.8333, 0.6667, 0.4842], ["Ga", 0.8333, 0.1667, 0.4842], ["N", 0.1667, 0.6667, 0.4707], ["N", 0.3333, 1.0, 0.4707], ["N", 0.1667, 0.1667, 0.4707], ["N", 0.3333, 0.5, 0.4707], ["N", 0.5, 0.8333, 0.4707], ["N", 0.5, 0.3333, 0.4707], ["N", 0.6667, 0.6667, 0.4707], ["N", 0.8333, 1.0, 0.4707], ["N", 0.6667, 0.1667, 0.4707], ["N", 0.8333, 0.5, 0.4707], ["N", 0.0, 0.8333, 0.4707], ["N", 1.0, 0.3333, 0.4707], ["Ga", 0.1667, 0.6667, 0.4292], ["Ga", 0.3333, 1.0, 0.4292], ["Ga", 0.1667, 0.1667, 0.4292], ["Ga", 0.3333, 0.5, 0.4292], ["Ga", 0.5, 0.8333, 0.4292], ["Ga", 0.5, 0.3333, 0.4292], ["Ga", 0.6667, 0.6667, 0.4292], ["Ga", 0.8333, 1.0, 0.4292], ["Ga", 0.6667, 0.1667, 0.4292], ["Ga", 0.8333, 0.5, 0.4292], ["Ga", 0.0, 0.8333, 0.4292], ["Ga", 1.0, 0.3333, 0.4292], ["N", 0.0, 0.5, 0.4157], ["N", 0.1667, 0.8333, 0.4157], ["N", 0.0, 0.0, 0.4157], ["N", 0.1667, 0.3333, 0.4157], ["N", 0.3333, 0.6667, 0.4157], ["N", 0.3333, 0.1667, 0.4157], ["N", 0.5, 0.5, 0.4157], ["N", 0.6667, 0.8333, 0.4157], ["N", 0.5, 0.0, 0.4157], ["N", 0.6667, 0.3333, 0.4157], ["N", 0.8333, 0.6667, 0.4157], ["N", 0.8333, 0.1667, 0.4157], ["Ga", 0.0, 0.5, 0.3742], ["Ga", 0.1667, 0.8333, 0.3742], ["Ga", 0.0, 0.0, 0.3742], ["Ga", 0.1667, 0.3333, 0.3742], ["Ga", 0.3333, 0.6667, 0.3742], ["Ga", 0.3333, 0.1667, 0.3742], ["Ga", 0.5, 0.5, 0.3742], ["Ga", 0.6667, 0.8333, 0.3742], ["Ga", 0.5, 0.0, 0.3742], ["Ga", 0.6667, 0.3333, 0.3742], ["Ga", 0.8333, 0.6667, 0.3742], ["Ga", 0.8333, 0.1667, 0.3742], ["N", 0.1667, 0.6667, 0.3607], ["N", 0.3333, 1.0, 0.3607], ["N", 0.1667, 0.1667, 0.3607], ["N", 0.3333, 0.5, 0.3607], ["N", 0.5, 0.8333, 0.3607], ["N", 0.5, 0.3333, 0.3607], ["N", 0.6667, 0.6667, 0.3607], ["N", 0.8333, 1.0, 0.3607], ["N", 0.6667, 0.1667, 0.3607], ["N", 0.8333, 0.5, 0.3607], ["N", 0.0, 0.8333, 0.3607], ["N", 1.0, 0.3333, 0.3607], ["H", 0.3333, 1.0, 0.3391], ["H", 0.1667, 0.1667, 0.3391], ["H", 0.3333, 0.5, 0.3391], ["H", 0.5, 0.8333, 0.3391], ["H", 0.6667, 0.6667, 0.3391], ["H", 0.6667, 0.1667, 0.3391], ["H", 0.8333, 0.5, 0.3391], ["H", 0.0, 0.8333, 0.3391], ["H", 1.0, 0.3333, 0.3391], ["Ga", 0.0008, 0.5053, 0.0026], ["Ga", 0.1666, 0.8344, 0.0005], ["Ga", 0.0043, 0.9979, 0.0035], ["Ga", 0.1733, 0.3317, 0.0027], ["Ga", 0.3277, 0.6574, 0.0012], ["Ga", 0.3388, 0.1676, 0.9957], ["Ga", 0.5054, 0.503, 0.9981], ["Ga", 0.6681, 0.8349, 0.9989], ["Ga", 0.4989, 0.9929, 0.0002], ["Ga", 0.6774, 0.3366, 0.0002], ["Ga", 0.8314, 0.668, 0.0016], ["Ga", 0.8413, 0.1686, 0.9994], ["N", 0.1695, 0.6704, 0.0146], ["N", 0.3367, 0.0011, 0.0125], ["N", 0.175, 0.1646, 0.0147], ["N", 0.3376, 0.4978, 0.0142], ["N", 0.4965, 0.8262, 0.0127], ["N", 0.5059, 0.3352, 0.0115], ["N", 0.6637, 0.6702, 0.0139], ["N", 0.8348, 0.0003, 0.0136], ["N", 0.6694, 0.1607, 0.0125], ["N", 0.8359, 0.5024, 0.0154], ["N", 0.0013, 0.8315, 0.0148], ["N", 0.0041, 0.3369, 0.0132], ["Ga", 0.1674, 0.6679, 0.0556], ["Ga", 0.3338, 0.0012, 0.0542], ["Ga", 0.1691, 0.1663, 0.0554], ["Ga", 0.3349, 0.4999, 0.0553], ["Ga", 0.4998, 0.8323, 0.0547], ["Ga", 0.5001, 0.3336, 0.0537], ["Ga", 0.6654, 0.6669, 0.0548], ["Ga", 0.8327, 0.9997, 0.055], ["Ga", 0.6671, 0.1659, 0.0546], ["Ga", 0.8332, 0.5002, 0.0559], ["Ga", 0.0001, 0.8325, 0.0557], ["Ga", 0.0002, 0.3335, 0.0551], ["N", 0.0, 0.5, 0.0686], ["N", 0.1667, 0.8333, 0.0686], ["N", 0.0, 0.0, 0.0686], ["N", 0.1667, 0.3333, 0.0686], ["N", 0.3333, 0.6667, 0.0686], ["N", 0.3333, 0.1667, 0.0686], ["N", 0.5, 0.5, 0.0686], ["N", 0.6667, 0.8333, 0.0686], ["N", 0.5, 0.0, 0.0686], ["N", 0.6667, 0.3333, 0.0686], ["N", 0.8333, 0.6667, 0.0686], ["N", 0.8333, 0.1667, 0.0686], ["Ga", 0.0, 0.5, 0.11], ["Ga", 0.1667, 0.8333, 0.11], ["Ga", 0.0, 0.0, 0.11], ["Ga", 0.1667, 0.3333, 0.11], ["Ga", 0.3333, 0.6667, 0.11], ["Ga", 0.3333, 0.1667, 0.11], ["Ga", 0.5, 0.5, 0.11], ["Ga", 0.6667, 0.8333, 0.11], ["Ga", 0.5, 0.0, 0.11], ["Ga", 0.6667, 0.3333, 0.11], ["Ga", 0.8333, 0.6667, 0.11], ["Ga", 0.8333, 0.1667, 0.11], ["N", 0.1667, 0.6667, 0.1236], ["N", 0.3333, 1.0, 0.1236], ["N", 0.1667, 0.1667, 0.1236], ["N", 0.3333, 0.5, 0.1236], ["N", 0.5, 0.8333, 0.1236], ["N", 0.5, 0.3333, 0.1236], ["N", 0.6667, 0.6667, 0.1236], ["N", 0.8333, 1.0, 0.1236], ["N", 0.6667, 0.1667, 0.1236], ["N", 0.8333, 0.5, 0.1236], ["N", 0.0, 0.8333, 0.1236], ["N", 1.0, 0.3333, 0.1236], ["Ga", 0.1667, 0.6667, 0.165], ["Ga", 0.3333, 1.0, 0.165], ["Ga", 0.1667, 0.1667, 0.165], ["Ga", 0.3333, 0.5, 0.165], ["Ga", 0.5, 0.8333, 0.165], ["Ga", 0.5, 0.3333, 0.165], ["Ga", 0.6667, 0.6667, 0.165], ["Ga", 0.8333, 1.0, 0.165], ["Ga", 0.6667, 0.1667, 0.165], ["Ga", 0.8333, 0.5, 0.165], ["Ga", 0.0, 0.8333, 0.165], ["Ga", 1.0, 0.3333, 0.165], ["N", 0.0, 0.5, 0.1786], ["N", 0.1667, 0.8333, 0.1786], ["N", 0.0, 0.0, 0.1786], ["N", 0.1667, 0.3333, 0.1786], ["N", 0.3333, 0.6667, 0.1786], ["N", 0.3333, 0.1667, 0.1786], ["N", 0.5, 0.5, 0.1786], ["N", 0.6667, 0.8333, 0.1786], ["N", 0.5, 0.0, 0.1786], ["N", 0.6667, 0.3333, 0.1786], ["N", 0.8333, 0.6667, 0.1786], ["N", 0.8333, 0.1667, 0.1786], ["Ga", 0.0, 0.5, 0.22], ["Ga", 0.1667, 0.8333, 0.22], ["Ga", 0.0, 0.0, 0.22], ["Ga", 0.1667, 0.3333, 0.22], ["Ga", 0.3333, 0.6667, 0.22], ["Ga", 0.3333, 0.1667, 0.22], ["Ga", 0.5, 0.5, 0.22], ["Ga", 0.6667, 0.8333, 0.22], ["Ga", 0.5, 0.0, 0.22], ["Ga", 0.6667, 0.3333, 0.22], ["Ga", 0.8333, 0.6667, 0.22], ["Ga", 0.8333, 0.1667, 0.22], ["N", 0.1667, 0.6667, 0.2336], ["N", 0.3333, 1.0, 0.2336], ["N", 0.1667, 0.1667, 0.2336], ["N", 0.3333, 0.5, 0.2336], ["N", 0.5, 0.8333, 0.2336], ["N", 0.5, 0.3333, 0.2336], ["N", 0.6667, 0.6667, 0.2336], ["N", 0.8333, 1.0, 0.2336], ["N", 0.6667, 0.1667, 0.2336], ["N", 0.8333, 0.5, 0.2336], ["N", 0.0, 0.8333, 0.2336], ["N", 1.0, 0.3333, 0.2336], ["H", 0.3333, 1.0, 0.2552], ["H", 0.1667, 0.1667, 0.2552], ["H", 0.3333, 0.5, 0.2552], ["H", 0.5, 0.8333, 0.2552], ["H", 0.6667, 0.6667, 0.2552], ["H", 0.6667, 0.1667, 0.2552], ["H", 0.8333, 0.5, 0.2552], ["H", 0.0, 0.8333, 0.2552], ["H", 1.0, 0.3333, 0.2552], ["O", 0.3083, 0.3953, 0.7297], ["O", 0.9752, 0.9046, 0.7678], ["O", 0.366, 0.5188, 0.6753], ["P", 0.4354, 0.8622, 0.8164], ["O", 0.659, 0.3841, 0.8169], ["P", 0.5642, 0.7871, 0.7687], ["O", 0.5918, 0.4186, 0.9301], ["O", 0.5572, 0.1187, 0.6753], ["O", 0.5066, 0.8266, 0.9169], ["O", 0.7975, 0.1736, 0.7568], ["P", 0.819, 0.8287, 0.6415], ["O", 0.0299, 0.3612, 0.8737], ["O", 0.0793, 0.4437, 0.9263], ["O", 0.999, 0.7366, 0.9186], ["O", 0.6874, 0.8301, 0.6319], ["P", 0.3597, 0.2942, 0.7251], ["O", 0.8641, 0.8926, 0.8161], ["O", 0.2612, 0.1001, 0.6378], ["O", 0.484, 0.9453, 0.6341], ["O", 0.5035, 0.0151, 0.8121], ["O", 0.1418, 0.7741, 0.7563], ["O", 0.1213, 0.5503, 0.8378], ["O", 0.5281, 0.2442, 0.6251], ["P", 0.6133, 0.3126, 0.7452], ["O", 0.1673, 0.2854, 0.9645], ["O", 0.9089, 0.1786, 0.9599], ["O", 0.8202, 0.6971, 0.6317], ["O", 0.2039, 0.7089, 0.927], ["P", 0.1952, 0.9632, 0.6542], ["Y", 0.2658, 0.1636, 0.9084], ["P", 0.1304, 0.1806, 0.8391], ["O", 0.7307, 0.8702, 0.7719], ["O", 0.1089, 0.9607, 0.6793], ["Y", 0.9013, 0.6343, 0.7508], ["O", 0.2085, 0.189, 0.866], ["P", 0.0362, 0.1579, 0.953], ["O", 0.2152, 0.3757, 0.6335], ["O", 0.8936, 0.5583, 0.8383], ["Y", 0.6001, 0.0614, 0.7199], ["O", 0.678, 0.4285, 0.8692], ["O", 0.8722, 0.2322, 0.6344], ["O", 0.1787, 0.578, 0.7052], ["O", 0.4193, 0.808, 0.8459], ["O", 0.0191, 0.5573, 0.9634], ["O", 0.9912, 0.1319, 0.7374], ["Y", 0.5569, 0.1911, 0.9382], ["P", 0.591, 0.9297, 0.9398], ["P", 0.9118, 0.3739, 0.648], ["P", 0.0273, 0.4726, 0.7059], ["O", 0.0024, 0.3576, 0.7291], ["Y", 0.5214, 0.7249, 0.8771], ["O", 0.9821, 0.381, 0.6779], ["O", 0.1503, 0.1255, 0.8127], ["O", 0.8008, 0.6561, 0.9649], ["P", 0.1573, 0.4453, 0.856], ["O", 0.0401, 0.6173, 0.7948], ["O", 0.7799, 0.0668, 0.8159], ["P", 0.1436, 0.5698, 0.9451], ["O", 0.568, 0.6134, 0.9096], ["O", 0.818, 0.8275, 0.6745], ["O", 0.2625, 0.5888, 0.9641], ["P", 0.9846, 0.5133, 0.8208], ["O", 0.2966, 0.5366, 0.8689], ["O", 0.914, 0.3673, 0.8112], ["P", 0.3522, 0.5065, 0.6438], ["O", 0.1566, 0.8504, 0.9617], ["O", 0.2436, 0.6133, 0.7662], ["O", 0.7888, 0.3936, 0.6526], ["P", 0.4639, 0.9684, 0.665], ["P", 0.7349, 0.7056, 0.6978], ["P", 0.1454, 0.8184, 0.93], ["O", 0.4856, 0.5295, 0.96], ["O", 0.014, 0.0191, 0.9644], ["P", 0.8427, 0.834, 0.7849], ["O", 0.6195, 0.7273, 0.7084], ["O", 0.16, 0.3403, 0.8336], ["O", 0.5539, 0.1704, 0.7603], ["O", 0.7406, 0.4199, 0.7616], ["O", 0.5028, 0.198, 0.8914], ["Y", 0.8222, 0.5377, 0.9356], ["O", 0.7315, 0.3338, 0.9637], ["O", 0.5138, 0.794, 0.8002], ["O", 0.3568, 0.3796, 0.9176], ["O", 0.7535, 0.3228, 0.9048], ["O", 0.2642, 0.1467, 0.7361], ["O", 0.6658, 0.8801, 0.9602], ["O", 0.9672, 0.0935, 0.8502], ["O", 0.8104, 0.1315, 0.7061], ["Y", 0.0577, 0.9918, 0.7237], ["O", 0.0482, 0.1539, 0.9206], ["Y", 0.5808, 0.3417, 0.6679], ["O", 0.4028, 0.2871, 0.695], ["P", 0.6508, 0.2784, 0.8786], ["O", 0.4809, 0.8784, 0.6874], ["O", 0.5014, 0.3606, 0.7449], ["P", 0.4989, 0.4869, 0.9294], ["O", 0.285, 0.8028, 0.8016], ["O", 0.6894, 0.6154, 0.8404], ["O", 0.498, 0.9715, 0.9593], ["O", 0.9362, 0.5328, 0.7133], ["O", 0.4774, 0.49, 0.6319], ["P", 0.1919, 0.7043, 0.7767], ["P", 0.7163, 0.4985, 0.8382], ["O", 0.6905, 0.2096, 0.8563], ["Y", 0.9045, 0.243, 0.9094], ["O", 0.0258, 0.4978, 0.6315], ["P", 0.8237, 0.9885, 0.8348], ["O", 0.6893, 0.0714, 0.9254], ["O", 0.3684, 0.1683, 0.9574], ["O", 0.5081, 0.6399, 0.7606], ["O", 0.9504, 0.9635, 0.6326], ["O", 0.7872, 0.6796, 0.7854], ["O", 0.2395, 0.9489, 0.9134], ["O", 0.3095, 0.9384, 0.6699], ["O", 0.8561, 0.7566, 0.72], ["O", 0.6465, 0.2914, 0.715], ["P", 0.898, 0.1928, 0.7327], ["O", 0.5268, 0.8726, 0.7494], ["Y", 0.6965, 0.2053, 0.8002], ["Y", 0.3875, 0.6137, 0.7172], ["O", 0.6918, 0.563, 0.6867], ["O", 0.1281, 0.8384, 0.6336], ["O", 0.7256, 0.9002, 0.8581], ["O", 0.3599, 0.6402, 0.6314]]}, "structure_after_r2scan": {"lattice_angstrom": [[9.567, 5.524, 0.0], [-9.567, 5.524, 0.0], [0.0, 0.0, 47.217]], "sites_fractional": [["Ga", 0.0035, 0.5019, 0.5921], ["Ga", 0.165, 0.836, 0.595], ["Ga", 0.001, 0.0007, 0.5941], ["Ga", 0.1728, 0.3365, 0.5944], ["Ga", 0.3361, 0.6655, 0.5939], ["Ga", 0.3481, 0.1696, 0.6007], ["Ga", 0.4989, 0.5001, 0.5913], ["Ga", 0.6659, 0.8342, 0.5924], ["Ga", 0.4987, 0.9984, 0.5948], ["Ga", 0.6492, 0.3227, 0.5953], ["Ga", 0.8313, 0.6657, 0.5926], ["Ga", 0.8383, 0.1735, 0.5937], ["N", 0.17, 0.6716, 0.5815], ["N", 0.3338, 0.0007, 0.5821], ["N", 0.1715, 0.1667, 0.5832], ["N", 0.333, 0.5013, 0.5786], ["N", 0.5002, 0.8337, 0.5804], ["N", 0.4956, 0.3361, 0.5784], ["N", 0.6663, 0.6679, 0.5793], ["N", 0.8348, 0.0048, 0.5808], ["N", 0.6667, 0.1646, 0.5815], ["N", 0.8278, 0.4943, 0.5823], ["N", 0.9992, 0.833, 0.5801], ["N", 0.0058, 0.3354, 0.5798], ["Ga", 0.168, 0.6684, 0.5395], ["Ga", 0.3334, 0.0015, 0.5404], ["Ga", 0.169, 0.1673, 0.5409], ["Ga", 0.333, 0.4997, 0.5385], ["Ga", 0.4998, 0.8335, 0.5392], ["Ga", 0.4985, 0.3328, 0.5387], ["Ga", 0.6661, 0.6663, 0.5386], ["Ga", 0.8341, 0.0012, 0.5393], ["Ga", 0.6664, 0.1663, 0.5397], ["Ga", 0.8312, 0.4984, 0.5398], ["Ga", 0.0004, 0.8338, 0.5391], ["Ga", 0.0015, 0.3331, 0.5389], ["N", 0.0, 0.5, 0.5257], ["N", 0.1667, 0.8333, 0.5257], ["N", 0.0, 0.0, 0.5257], ["N", 0.1667, 0.3333, 0.5257], ["N", 0.3333, 0.6667, 0.5257], ["N", 0.3333, 0.1667, 0.5257], ["N", 0.5, 0.5, 0.5257], ["N", 0.6667, 0.8333, 0.5257], ["N", 0.5, 0.0, 0.5257], ["N", 0.6667, 0.3333, 0.5257], ["N", 0.8333, 0.6667, 0.5257], ["N", 0.8333, 0.1667, 0.5257], ["Ga", 0.0, 0.5, 0.4842], ["Ga", 0.1667, 0.8333, 0.4842], ["Ga", 0.0, 0.0, 0.4842], ["Ga", 0.1667, 0.3333, 0.4842], ["Ga", 0.3333, 0.6667, 0.4842], ["Ga", 0.3333, 0.1667, 0.4842], ["Ga", 0.5, 0.5, 0.4842], ["Ga", 0.6667, 0.8333, 0.4842], ["Ga", 0.5, 0.0, 0.4842], ["Ga", 0.6667, 0.3333, 0.4842], ["Ga", 0.8333, 0.6667, 0.4842], ["Ga", 0.8333, 0.1667, 0.4842], ["N", 0.1667, 0.6667, 0.4707], ["N", 0.3333, 1.0, 0.4707], ["N", 0.1667, 0.1667, 0.4707], ["N", 0.3333, 0.5, 0.4707], ["N", 0.5, 0.8333, 0.4707], ["N", 0.5, 0.3333, 0.4707], ["N", 0.6667, 0.6667, 0.4707], ["N", 0.8333, 1.0, 0.4707], ["N", 0.6667, 0.1667, 0.4707], ["N", 0.8333, 0.5, 0.4707], ["N", 0.0, 0.8333, 0.4707], ["N", 1.0, 0.3333, 0.4707], ["Ga", 0.1667, 0.6667, 0.4292], ["Ga", 0.3333, 1.0, 0.4292], ["Ga", 0.1667, 0.1667, 0.4292], ["Ga", 0.3333, 0.5, 0.4292], ["Ga", 0.5, 0.8333, 0.4292], ["Ga", 0.5, 0.3333, 0.4292], ["Ga", 0.6667, 0.6667, 0.4292], ["Ga", 0.8333, 1.0, 0.4292], ["Ga", 0.6667, 0.1667, 0.4292], ["Ga", 0.8333, 0.5, 0.4292], ["Ga", 0.0, 0.8333, 0.4292], ["Ga", 1.0, 0.3333, 0.4292], ["N", 0.0, 0.5, 0.4157], ["N", 0.1667, 0.8333, 0.4157], ["N", 0.0, 0.0, 0.4157], ["N", 0.1667, 0.3333, 0.4157], ["N", 0.3333, 0.6667, 0.4157], ["N", 0.3333, 0.1667, 0.4157], ["N", 0.5, 0.5, 0.4157], ["N", 0.6667, 0.8333, 0.4157], ["N", 0.5, 0.0, 0.4157], ["N", 0.6667, 0.3333, 0.4157], ["N", 0.8333, 0.6667, 0.4157], ["N", 0.8333, 0.1667, 0.4157], ["Ga", 0.0, 0.5, 0.3742], ["Ga", 0.1667, 0.8333, 0.3742], ["Ga", 0.0, 0.0, 0.3742], ["Ga", 0.1667, 0.3333, 0.3742], ["Ga", 0.3333, 0.6667, 0.3742], ["Ga", 0.3333, 0.1667, 0.3742], ["Ga", 0.5, 0.5, 0.3742], ["Ga", 0.6667, 0.8333, 0.3742], ["Ga", 0.5, 0.0, 0.3742], ["Ga", 0.6667, 0.3333, 0.3742], ["Ga", 0.8333, 0.6667, 0.3742], ["Ga", 0.8333, 0.1667, 0.3742], ["N", 0.1667, 0.6667, 0.3607], ["N", 0.3333, 1.0, 0.3607], ["N", 0.1667, 0.1667, 0.3607], ["N", 0.3333, 0.5, 0.3607], ["N", 0.5, 0.8333, 0.3607], ["N", 0.5, 0.3333, 0.3607], ["N", 0.6667, 0.6667, 0.3607], ["N", 0.8333, 1.0, 0.3607], ["N", 0.6667, 0.1667, 0.3607], ["N", 0.8333, 0.5, 0.3607], ["N", 0.0, 0.8333, 0.3607], ["N", 1.0, 0.3333, 0.3607], ["H", 0.3333, 1.0, 0.3391], ["H", 0.1667, 0.1667, 0.3391], ["H", 0.3333, 0.5, 0.3391], ["H", 0.5, 0.8333, 0.3391], ["H", 0.6667, 0.6667, 0.3391], ["H", 0.6667, 0.1667, 0.3391], ["H", 0.8333, 0.5, 0.3391], ["H", 0.0, 0.8333, 0.3391], ["H", 1.0, 0.3333, 0.3391], ["Ga", 0.9983, 0.5041, 0.0019], ["Ga", 0.165, 0.8338, 0.0005], ["Ga", 0.0011, 0.9972, 0.0033], ["Ga", 0.1696, 0.3307, 0.0016], ["Ga", 0.3244, 0.656, 0.0002], ["Ga", 0.3369, 0.1679, 0.9965], ["Ga", 0.503, 0.503, 0.9976], ["Ga", 0.6655, 0.8349, 0.9986], ["Ga", 0.4975, 0.9937, 0.0005], ["Ga", 0.673, 0.3366, 0.001], ["Ga", 0.829, 0.668, 0.0013], ["Ga", 0.8363, 0.1679, 0.0013], ["N", 0.1671, 0.6692, 0.0142], ["N", 0.3347, 0.0008, 0.0126], ["N", 0.1719, 0.1646, 0.0143], ["N", 0.3345, 0.4967, 0.0135], ["N", 0.4936, 0.8255, 0.0125], ["N", 0.5024, 0.3358, 0.012], ["N", 0.6607, 0.6698, 0.0138], ["N", 0.8318, 0.9985, 0.0141], ["N", 0.6661, 0.1615, 0.0133], ["N", 0.8349, 0.5031, 0.0153], ["N", 0.0, 0.8319, 0.0146], ["N", 0.0028, 0.3373, 0.0136], ["Ga", 0.1672, 0.6676, 0.0553], ["Ga", 0.3335, 0.0011, 0.0543], ["Ga", 0.1687, 0.1666, 0.0552], ["Ga", 0.3344, 0.4997, 0.0548], ["Ga", 0.4993, 0.8319, 0.0545], ["Ga", 0.4996, 0.3339, 0.0539], ["Ga", 0.6649, 0.6669, 0.0547], ["Ga", 0.8322, 0.999, 0.0553], ["Ga", 0.6665, 0.1659, 0.055], ["Ga", 0.8334, 0.5006, 0.0557], ["Ga", 0.9999, 0.8325, 0.0555], ["Ga", 0.0006, 0.3342, 0.0552], ["N", 0.0, 0.5, 0.0686], ["N", 0.1667, 0.8333, 0.0686], ["N", 0.0, 0.0, 0.0686], ["N", 0.1667, 0.3333, 0.0686], ["N", 0.3333, 0.6667, 0.0686], ["N", 0.3333, 0.1667, 0.0686], ["N", 0.5, 0.5, 0.0686], ["N", 0.6667, 0.8333, 0.0686], ["N", 0.5, 0.0, 0.0686], ["N", 0.6667, 0.3333, 0.0686], ["N", 0.8333, 0.6667, 0.0686], ["N", 0.8333, 0.1667, 0.0686], ["Ga", 0.0, 0.5, 0.11], ["Ga", 0.1667, 0.8333, 0.11], ["Ga", 0.0, 0.0, 0.11], ["Ga", 0.1667, 0.3333, 0.11], ["Ga", 0.3333, 0.6667, 0.11], ["Ga", 0.3333, 0.1667, 0.11], ["Ga", 0.5, 0.5, 0.11], ["Ga", 0.6667, 0.8333, 0.11], ["Ga", 0.5, 0.0, 0.11], ["Ga", 0.6667, 0.3333, 0.11], ["Ga", 0.8333, 0.6667, 0.11], ["Ga", 0.8333, 0.1667, 0.11], ["N", 0.1667, 0.6667, 0.1236], ["N", 0.3333, 1.0, 0.1236], ["N", 0.1667, 0.1667, 0.1236], ["N", 0.3333, 0.5, 0.1236], ["N", 0.5, 0.8333, 0.1236], ["N", 0.5, 0.3333, 0.1236], ["N", 0.6667, 0.6667, 0.1236], ["N", 0.8333, 1.0, 0.1236], ["N", 0.6667, 0.1667, 0.1236], ["N", 0.8333, 0.5, 0.1236], ["N", 0.0, 0.8333, 0.1236], ["N", 1.0, 0.3333, 0.1236], ["Ga", 0.1667, 0.6667, 0.165], ["Ga", 0.3333, 1.0, 0.165], ["Ga", 0.1667, 0.1667, 0.165], ["Ga", 0.3333, 0.5, 0.165], ["Ga", 0.5, 0.8333, 0.165], ["Ga", 0.5, 0.3333, 0.165], ["Ga", 0.6667, 0.6667, 0.165], ["Ga", 0.8333, 1.0, 0.165], ["Ga", 0.6667, 0.1667, 0.165], ["Ga", 0.8333, 0.5, 0.165], ["Ga", 0.0, 0.8333, 0.165], ["Ga", 1.0, 0.3333, 0.165], ["N", 0.0, 0.5, 0.1786], ["N", 0.1667, 0.8333, 0.1786], ["N", 0.0, 0.0, 0.1786], ["N", 0.1667, 0.3333, 0.1786], ["N", 0.3333, 0.6667, 0.1786], ["N", 0.3333, 0.1667, 0.1786], ["N", 0.5, 0.5, 0.1786], ["N", 0.6667, 0.8333, 0.1786], ["N", 0.5, 0.0, 0.1786], ["N", 0.6667, 0.3333, 0.1786], ["N", 0.8333, 0.6667, 0.1786], ["N", 0.8333, 0.1667, 0.1786], ["Ga", 0.0, 0.5, 0.22], ["Ga", 0.1667, 0.8333, 0.22], ["Ga", 0.0, 0.0, 0.22], ["Ga", 0.1667, 0.3333, 0.22], ["Ga", 0.3333, 0.6667, 0.22], ["Ga", 0.3333, 0.1667, 0.22], ["Ga", 0.5, 0.5, 0.22], ["Ga", 0.6667, 0.8333, 0.22], ["Ga", 0.5, 0.0, 0.22], ["Ga", 0.6667, 0.3333, 0.22], ["Ga", 0.8333, 0.6667, 0.22], ["Ga", 0.8333, 0.1667, 0.22], ["N", 0.1667, 0.6667, 0.2336], ["N", 0.3333, 1.0, 0.2336], ["N", 0.1667, 0.1667, 0.2336], ["N", 0.3333, 0.5, 0.2336], ["N", 0.5, 0.8333, 0.2336], ["N", 0.5, 0.3333, 0.2336], ["N", 0.6667, 0.6667, 0.2336], ["N", 0.8333, 1.0, 0.2336], ["N", 0.6667, 0.1667, 0.2336], ["N", 0.8333, 0.5, 0.2336], ["N", 0.0, 0.8333, 0.2336], ["N", 1.0, 0.3333, 0.2336], ["H", 0.3333, 1.0, 0.2552], ["H", 0.1667, 0.1667, 0.2552], ["H", 0.3333, 0.5, 0.2552], ["H", 0.5, 0.8333, 0.2552], ["H", 0.6667, 0.6667, 0.2552], ["H", 0.6667, 0.1667, 0.2552], ["H", 0.8333, 0.5, 0.2552], ["H", 0.0, 0.8333, 0.2552], ["H", 1.0, 0.3333, 0.2552], ["O", 0.3117, 0.3857, 0.729], ["O", 0.9709, 0.936, 0.7701], ["O", 0.3717, 0.5098, 0.6747], ["P", 0.4193, 0.8545, 0.8136], ["O", 0.6633, 0.3284, 0.8161], ["P", 0.5538, 0.7735, 0.7684], ["O", 0.5881, 0.4238, 0.9264], ["O", 0.5675, 0.1088, 0.6721], ["O", 0.4936, 0.8304, 0.9181], ["O", 0.8025, 0.1445, 0.7516], ["P", 0.8148, 0.8218, 0.6413], ["O", 0.0352, 0.378, 0.8695], ["O", 0.0766, 0.4365, 0.9244], ["O", 0.9942, 0.7369, 0.9184], ["O", 0.6842, 0.8253, 0.6316], ["P", 0.3599, 0.2827, 0.7241], ["O", 0.8501, 0.873, 0.8184], ["O", 0.2457, 0.0916, 0.637], ["O", 0.4622, 0.9291, 0.6323], ["O", 0.4973, 0.006, 0.8074], ["O", 0.1201, 0.7823, 0.7541], ["O", 0.1337, 0.5276, 0.8273], ["O", 0.5185, 0.2341, 0.6246], ["P", 0.6107, 0.291, 0.7416], ["O", 0.1482, 0.2787, 0.9633], ["O", 0.8875, 0.1725, 0.9626], ["O", 0.8152, 0.69, 0.6314], ["O", 0.1939, 0.7002, 0.9258], ["P", 0.1896, 0.9583, 0.6544], ["Y", 0.2287, 0.1479, 0.9169], ["P", 0.118, 0.1535, 0.8439], ["O", 0.7163, 0.8524, 0.7745], ["O", 0.1008, 0.9472, 0.6797], ["Y", 0.881, 0.6059, 0.748], ["O", 0.1826, 0.1673, 0.8726], ["P", 0.0096, 0.1525, 0.9538], ["O", 0.2159, 0.3703, 0.6331], ["O", 0.9014, 0.5264, 0.8309], ["Y", 0.6079, 0.0431, 0.716], ["O", 0.7024, 0.4137, 0.8659], ["O", 0.8652, 0.2232, 0.6326], ["O", 0.1746, 0.5569, 0.6993], ["O", 0.3981, 0.8073, 0.8437], ["O", 0.0105, 0.5453, 0.9622], ["O", 0.0092, 0.1271, 0.7299], ["Y", 0.552, 0.1942, 0.9375], ["P", 0.5881, 0.9343, 0.9401], ["P", 0.9036, 0.3652, 0.6455], ["P", 0.0234, 0.459, 0.703], ["O", 0.9969, 0.3437, 0.726], ["Y", 0.4971, 0.7307, 0.8781], ["O", 0.9586, 0.3631, 0.6762], ["O", 0.1407, 0.0845, 0.8201], ["O", 0.7971, 0.6609, 0.9648], ["P", 0.1621, 0.4371, 0.8513], ["O", 0.0373, 0.5901, 0.7862], ["O", 0.7668, 0.0467, 0.8164], ["P", 0.1354, 0.5595, 0.9438], ["O", 0.5408, 0.6095, 0.9085], ["O", 0.8127, 0.8181, 0.6743], ["O", 0.2551, 0.5834, 0.9633], ["P", 0.991, 0.4852, 0.8123], ["O", 0.3019, 0.5337, 0.8634], ["O", 0.9212, 0.3399, 0.8023], ["P", 0.3536, 0.5, 0.6433], ["O", 0.1529, 0.8421, 0.9617], ["O", 0.2515, 0.6449, 0.7558], ["O", 0.781, 0.3886, 0.6471], ["P", 0.4578, 0.9607, 0.6633], ["P", 0.7311, 0.6994, 0.6979], ["P", 0.1409, 0.813, 0.9298], ["O", 0.4786, 0.5206, 0.9593], ["O", 0.0016, 0.0166, 0.964], ["P", 0.8431, 0.8347, 0.7856], ["O", 0.6153, 0.7216, 0.7079], ["O", 0.1589, 0.3129, 0.8343], ["O", 0.5485, 0.1436, 0.7541], ["O", 0.7357, 0.389, 0.76], ["O", 0.5209, 0.1907, 0.89], ["Y", 0.8165, 0.5388, 0.9357], ["O", 0.7149, 0.3379, 0.9641], ["O", 0.4878, 0.7734, 0.7988], ["O", 0.345, 0.3683, 0.9175], ["O", 0.763, 0.3353, 0.9085], ["O", 0.2707, 0.138, 0.7366], ["O", 0.6584, 0.8775, 0.9599], ["O", 0.9493, 0.0801, 0.8524], ["O", 0.8162, 0.1157, 0.7008], ["Y", 0.068, 0.9711, 0.7264], ["O", 0.0152, 0.1429, 0.9213], ["Y", 0.5777, 0.3325, 0.6668], ["O", 0.398, 0.2708, 0.6939], ["P", 0.6717, 0.2737, 0.8808], ["O", 0.4685, 0.8647, 0.6852], ["O", 0.507, 0.3483, 0.7425], ["P", 0.4873, 0.4825, 0.9279], ["O", 0.2685, 0.7966, 0.7979], ["O", 0.6902, 0.57, 0.831], ["O", 0.5003, 0.9813, 0.9598], ["O", 0.9416, 0.528, 0.7115], ["O", 0.4781, 0.4839, 0.631], ["P", 0.1848, 0.7122, 0.771], ["P", 0.7242, 0.4595, 0.8333], ["O", 0.7356, 0.1988, 0.8658], ["Y", 0.8968, 0.2381, 0.9016], ["O", 0.0251, 0.4893, 0.6307], ["P", 0.8093, 0.9701, 0.8361], ["O", 0.6878, 0.0711, 0.9248], ["O", 0.3602, 0.1681, 0.9578], ["O", 0.4976, 0.627, 0.7596], ["O", 0.9468, 0.9556, 0.6324], ["O", 0.8087, 0.6861, 0.7826], ["O", 0.2368, 0.9464, 0.9142], ["O", 0.3145, 0.953, 0.6705], ["O", 0.851, 0.7499, 0.7204], ["O", 0.6529, 0.2828, 0.7114], ["P", 0.9057, 0.1756, 0.7271], ["O", 0.5305, 0.8669, 0.7485], ["Y", 0.7005, 0.1762, 0.7918], ["Y", 0.3815, 0.6031, 0.7161], ["O", 0.6897, 0.5552, 0.6877], ["O", 0.1317, 0.8315, 0.6342], ["O", 0.7064, 0.8812, 0.8586], ["O", 0.3606, 0.634, 0.6314]]}, "definitions": "The barrier for holes is the channel's valence edge less the insulator's, and that for electrons is the insulator's conduction edge less the channel's. By our own rule, the glass's valence edge passes over one filled level for every 20 anions, which in oxides usually puts it 0.2 to 0.7 eV under the highest, and with nitrogen can put it further. Its conduction edge passes over up to as many empty levels that are spread over fewer than ten atoms.", "run_times": ["r²SCAN and HSE06 on the channel's crystal (4 atoms): 11 s on 16 vCPUs (Intel Xeon).", "melt, quench and vibrations of the glass with PET-MAD, 6 runs (109 atoms): 1,951 to 2,861 s each on 4 vCPUs (AMD EPYC).", "r²SCAN relaxation of the glass in the DFT code, 6 runs (109 atoms): 300 to 1,127 s each on 16 vCPUs (AMD EPYC, Intel Xeon).", "levels of the glass in the DFT code, once with HSE06 and twice with dielectric-dependent PBE0, 6 runs (109 atoms): 216 to 643 s each on 16 vCPUs (AMD EPYC, Intel Xeon).", "melt and quench of the insulator on the channel with PET-MAD, 10 runs (292 atoms): 1,308 to 1,960 s each on 16 vCPUs (AMD EPYC).", "r²SCAN relaxation of the stack in the DFT code, 10 runs (382 atoms): 491 to 900 s each on 16 vCPUs (AMD EPYC, Intel Xeon)."]}